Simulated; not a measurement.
{"formula": "Ti2Ni9Pt", "space_group": "P4/mmm", "property": "magnetic moments under pressure", "method": {"name": "r²SCAN, from cells of slightly less and more volume with the shape and atoms relaxed, at 0 K", "program": "dft", "known_error": "In our tests of r²SCAN on three strongly magnetic metals, the net moment's fall with pressure was within 12% of the measured one in two of them, but three times too small in YFe₂, and in 29 crystals whose d ln m/d ln V was 1 or more, another meta-GGA found no magnetic order in half, and typically differed by a factor of two in the rest."}, "notes": ["The values leave out spin–orbit coupling."], "caution": "The crystal's structure or ground state is in some doubt; see the notes after the results.", "structure": {"cell": {"a": 3.581, "c": 10.793}, "sites": [["Ti", "2g", 0, 0, 0.3334], ["Ni", "1c", 0.5, 0.5, 0], ["Ni", "2e", 0, 0.5, 0.5], ["Ni", "2h", 0.5, 0.5, 0.3362], ["Ni", "4i", 0, 0.5, 0.1723], ["Pt", "1a", 0, 0, 0]], "relaxed_in": "r²SCAN", "starting_structure": "a calculated one from the Alexandria database"}, "values": {"log_moment_slope_with_log_volume": 4.27, "hydrostatic_bulk_modulus_GPa": 216}, "ground_state": {"method": "r²SCAN", "program": "dft", "energy_above_hull_meV_per_atom": 82, "magnetic_order": "ferromagnetic", "kind_of_order_is_decided_in_this_method": false}, "notes_on_the_results": {"notes": ["With 2% less and more volume (steps of 0.02 in ln V), and the shape and atoms relaxed, in the same magnetic order, the pressure changes by +4.54 and −4.12 GPa, which is a bulk modulus of 216 GPa. Each 1% of volume changes a by 0.33% and c by 0.33%.", "The integral of the spin density's size, which is 0.19 μB per atom, changes by −7.90% when squeezed and by +9.20% when stretched, so d ln m/d ln V is 4.27. The net moment changes by −0.089 and +0.104 μB per formula unit.", "The remaining notes are on the crystal's structure and ground state.", "The magnetic order is undecided, since the lowest states are too close to rank with confidence. DFT often gives a metal weak moments that the real one lacks, so this one's may not be real."]}, "run_times": {"this_property": ["r²SCAN relaxation in a fixed cell, 5 runs (12 atoms, 588 k-points, spin-polarised): from 28 s (1 step) to 45 s (3 steps) on 16 vCPUs (Intel Xeon), summing to 2.8 min."]}}